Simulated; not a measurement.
{"formula": "ZnPo", "space_group": "F-43m", "property": "piezoelectric response", "method": {"name": "r²SCAN+rVV10, from the Berry phases and stresses of strained cells, the Born charges and the vibrations at Γ, at 0 K, with the response to a field in r²SCAN", "program": "dft", "known_error": "In our tests of r²SCAN on three crystals like wurtzite, d₃₃ was 2 to 20% from the measured one, and a soft crystal's coefficients, or those whose electrons' and atoms' parts largely cancel, can be much further off."}, "notes": ["The coefficients are the independent ones of one domain, in Voigt's notation, with x along a and y in the plane of a and b. e is for a held strain, and d for a free crystal. Both change sign in the inverted crystal.", "The values leave out spin–orbit coupling.", "The remaining notes are on the crystal's structure and ground state.", "Nearly all the compounds of Po from which the hull is built are copies of like elements' compounds, so a missing competing phase is likelier than usual.", "Without spin–orbit coupling, the gap in r²SCAN+rVV10 of a compound of Pb, Bi or Po can be far wider than the real one, as it is in PbTe and Bi₂Te₃.", "With spin–orbit coupling a gap in r²SCAN+rVV10 is usually too narrow, so it needn't be nearer the real one than the gap without."], "caution": "Some of these results are doubtful; see the notes after them.", "structure": {"cell": {"a": 6.288}, "sites": [["Zn", "4a", 0, 0, 0], ["Po", "4c", 0.25, 0.25, 0.25]], "relaxed_in": "r²SCAN+rVV10", "starting_structure": "a measured one from the Crystallography Open Database"}, "values": {"largest_longitudinal_e_C_per_m2": null, "largest_longitudinal_d_pC_per_N": null, "largest_shear_d_pC_per_N": null, "size_of_hydrostatic_d_pC_per_N": null, "largest_longitudinal_g_mV_m_per_N": null, "largest_thickness_coupling_k2_percent": null, "largest_shear_thickness_coupling_k2_percent": null, "largest_clamped_film_e31f_C_per_m2": null, "largest_harvesting_figure_GPa": null, "e_C_per_m2": null, "d_pC_per_N": null}, "ground_state": {"method": "r²SCAN+rVV10", "program": "dft", "energy_above_hull_meV_per_atom": 0, "magnetic_order": "none"}, "notes_on_the_results": {"notes": ["The numbers that follow are only as calculated, and are too unsure to count as results. In r²SCAN+rVV10 the least direct gap is only 0.17 eV, under our limit of 0.3 eV, below which the response to a field may not be converged.", "Piezoelectric stress coefficient: e₁₄ = −0.25 C/m². Strain coefficient, for a free crystal, as calculated but too unsure to count: d₁₄ = −9.3 pC/N.", "Elastic constants, with the atoms free and no field: C₁₁ = 61.5, C₁₂ = 36.5 and C₄₄ = 26.9 GPa.", "The longitudinal e is largest in size along [111], at −0.29 C/m². Of that, −0.97 comes from the electrons with the atoms held, and +0.68 from the atoms' shifts, which follow the vibration at 161 cm⁻¹ (76% Zn and 24% Po, by kinetic energy).", "A plate's most nearly longitudinal thickness vibration has a coupling k² of up to 0.8%, with the plate's normal along [111]. Along it, the static permittivity with the cell held is 15.4, and the stiffness against stretching is 81 GPa. A shear thickness vibration's k² is up to 1.7%, with the normal along [110]. Its motion is along (x, y, z) = (0.00, 0.00, 1.00), with an e of 0.25 C/m² in size and a stiffness at zero field of 26.9 GPa. The static permittivity along that normal is 15.4.", "In a film that its substrate holds in the plane, the transverse coefficient e₃₁,f, which is the charge on its faces for a stretch in the plane, is up to 0.25 C/m² in size, with the film's normal along [001]. With that normal, e₃₁,f is −0.25 C/m² for a stretch along (x, y, z) = (0.71, 0.71, 0.00), against +0.25 for one across that. Of the −0.25, −0.84 comes from the electrons with the atoms held, and +0.59 from the atoms' shifts, which follow the vibration at 161 cm⁻¹ (76% Zn and 24% Po, by kinetic energy). The harvesting figure e₃₁,f²/ε is up to 0.46 GPa, with the normal along [001], where the film's relative permittivity is 15.4.", "In size, the largest longitudinal d is 5.4 pC/N, along [111]. The largest voltage coefficient g of a plate with electrodes on its faces, which is d over the free crystal's permittivity, both along its normal, is 38.7 mV m/N, along [111]. The largest shear coefficient of any cut is 9.3 pC/N in size, with the field along [001], and the shear in the plane normal to the field. The crystal isn't polar, so an equal pressure on all sides gives no polarisation.", "The electrons' and the atoms' parts largely cancel, so e and the figures that follow from it are rough."]}, "run_times": {"this_property": ["r²SCAN+rVV10 finite-difference Γ-point phonons with their ground state (2 atoms, 9×9×9 k-mesh): 26 s on 4 vCPUs (AMD EPYC 9R45).", "r²SCAN DFPT permittivity and Born charges with their ground state (2 atoms, 9×9×9 k-mesh, 12×12×12 non-uniform k-mesh for the field's response in a reduced basis): 1.7 min on 4 vCPUs (Intel Xeon 6975P-C).", "r²SCAN+rVV10 single point with Berry-phase polarisation, 3 runs (2 atoms, 10×10×10 k-mesh): 12 to 28 s each on 4 vCPUs (AMD EPYC), summing to 62 s.", "Together these used 13 vCPU-minutes."]}}